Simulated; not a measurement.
{"series": "Knocking Mo, kicked with one shared ligand, off a monolayer of MoS₂, along the normal, after a modification (S replaced by Cl)", "what_changes": "the coverage, and with it the site", "about": "These values are gathered from the members' own records, and the series may have further members that aren't given here. A pair of members is compared in the methods that have both. The methods disagree on it if two put it in opposite orders, each by more than any stated margin, and it's otherwise too close to tell if one is within that margin. Signs are counted likewise. A percentage is null where the mean size is within the margin. Agreement between methods doesn't show that they're right.", "quantities": [{"quantity": "the least kick that takes it off, in eV", "methods_and_checks": ["Molecular dynamics in r²SCAN in VASP, on few k-points, with each threshold found to within 3%. Where surfaces are compared, each has one site, chosen for its few bonds to the host, and beside a foreign atom if any is. It needn't be the easiest site. A group's atoms all get the same velocity, and the threshold for a recoil of just one of them could be quite different. A sample was searched again in other functionals. Three thresholds in r²SCAN were checked against electron-beam damage. A threshold's largest part is the energy to free an atom, which was checked by 24 elements' cohesive energies, without zero-point or spin–orbit terms. In r²SCAN those are a mean of 0.36 eV (6%) off, and the differences between elements 0.51 eV (25%), of which 94% have the right sign. The three thresholds meet the marks that were set beforehand, and those differences miss theirs, of 20%. Neither check has a surface of this sort, so it's unchecked."], "members": [{"member": "2 in the cell, or 1.4 per nm²: MoCl from atom 18, with 7 bonds to Mo and S", "note": "It probably has to squeeze past another atom.", "r²SCAN": 14.9}, {"member": "4 in the cell, or 2.9 per nm²: MoCl from atom 17, with 7 bonds to Cl, Mo and S", "note": "MoClS leaves. It probably has to squeeze past another atom.", "r²SCAN": 14.4}, {"member": "12 in the cell, or 8.6 per nm²: MoCl from atom 29, with 7 bonds to Cl, Mo and S", "note": "MoCl₂ leaves. It probably has to squeeze past another atom.", "r²SCAN": 12.5, "PBEsol": 14.4, "RPBE": 11.3}]}, {"quantity": "the frozen removal energy, in eV", "methods_and_checks": ["In VASP, on few k-points. The energy to take the kicked atoms far away with every atom frozen, theirs and the slab's, as single points on the r²SCAN structure. The slab and the free atoms are each neutral, and each the lowest that a few starting spins led to. The other methods start from r²SCAN's electronic states, and only rVV10 has long-range dispersion. Nothing relaxes, so it's more than a desorption energy. It can't be measured."], "members": [{"member": "2 in the cell, or 1.4 per nm²: MoCl from atom 18, with 7 bonds to Mo and S", "r²SCAN": 10.73, "r²SCAN+rVV10": 11.25, "PBEsol": 12.44, "RPBE": 9.71, "HSE06": 10.62}, {"member": "4 in the cell, or 2.9 per nm²: MoCl from atom 17, with 7 bonds to Cl, Mo and S", "r²SCAN": 8.95, "r²SCAN+rVV10": 9.47, "PBEsol": 10.62, "RPBE": 7.87, "HSE06": 8.74}, {"member": "12 in the cell, or 8.6 per nm²: MoCl from atom 29, with 7 bonds to Cl, Mo and S", "r²SCAN": 8.96, "r²SCAN+rVV10": 9.47, "PBEsol": 10.57, "RPBE": 7.8, "HSE06": 8.46}], "agreement": {"margin": 0.1, "all methods": {"on_each_member's_sign": {"agree": 3, "disagree": 0}, "on_each_pair's_order": {"agree": 2, "disagree": 0, "too_close_to_tell": 1}}, "r²SCAN+rVV10 against r²SCAN": {"on_each_member's_sign": {"agree": 3, "disagree": 0}, "on_each_pair's_order": {"agree": 2, "disagree": 0, "too_close_to_tell": 1}, "mean_difference": 0.517, "mean_absolute_difference_as_percent_of_the_mean_size": 5.4, "mean_absolute_difference_in_changes_between_members_as_percent_of_their_mean_size": 0.6}, "PBEsol against r²SCAN": {"on_each_member's_sign": {"agree": 3, "disagree": 0}, "on_each_pair's_order": {"agree": 2, "disagree": 0, "too_close_to_tell": 1}, "mean_difference": 1.66, "mean_absolute_difference_as_percent_of_the_mean_size": 17.4, "mean_absolute_difference_in_changes_between_members_as_percent_of_their_mean_size": 5.6}, "RPBE against r²SCAN": {"on_each_member's_sign": {"agree": 3, "disagree": 0}, "on_each_pair's_order": {"agree": 2, "disagree": 0, "too_close_to_tell": 1}, "mean_difference": -1.09, "mean_absolute_difference_as_percent_of_the_mean_size": 11.4, "mean_absolute_difference_in_changes_between_members_as_percent_of_their_mean_size": 7.9}, "HSE06 against r²SCAN": {"on_each_member's_sign": {"agree": 3, "disagree": 0}, "on_each_pair's_order": {"agree": 2, "disagree": 0, "too_close_to_tell": 1}, "mean_difference": -0.273, "mean_absolute_difference_as_percent_of_the_mean_size": 2.9, "mean_absolute_difference_in_changes_between_members_as_percent_of_their_mean_size": 21.9}}}]}